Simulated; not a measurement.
{"formula": "CuCdCr4O8", "space_group": "I-4m2", "property": "relaxed structure and formation energy", "method": {"name": "r²SCAN+U (U = 1 eV on Cr)", "program": "dft", "known_error": "On oxides and halides with a U in our tests, it missed measured formation enthalpies by 0.03 eV per atom and volumes by 1% on average. Its competing phases and elements may have used any of our builds. Put on one zero, their energies agreed within 0.13 meV per atom in nine of ten, but about one magnetic run in fifty ended in another state."}, "notes": ["A learned potential took the relaxation's first steps, and DFT finished it. No distortion of lower symmetry was looked for, except any that an order of spins or orbitals brings, so the crystal may be unstable against one.", "The hull is built from a list of measured and predicted phases of these elements, in the same method. Most of those were relaxed by a learned potential and then loosely by DFT, which in a few left the potential's cell as it was.", "The energies of the metals with a U, and of O₂, F₂ and Cl₂, each have a shift that is fitted to measured formation enthalpies.", "A label such as O1 counts that element's sites, in the structure's order.", "The formation energy is relative to fcc Cu, hcp Cd, Cr's fitted energy and O₂'s fitted energy.", "Our list of phases has no other structure of this formula, so none was compared.", "r²SCAN binds monovalent Cu in oxides too weakly against divalent Cu and the metal, by about 0.1 eV for each Cu atom in our test against measurement. So it makes Cu₂O unstable against CuO and Cu, though the real one is stable.", "Its gap is called direct or indirect in the zone of the magnetic cell, which is twice as large as the crystal's primitive cell and folds its bands.", "r²SCAN+U can choose the wrong magnetic order, or give one to a crystal that really has none."], "caution": "Some of these results are doubtful; see the notes after them.", "structure": {"cell": {"a": 6.077, "c": 8.196}, "sites": [["Cu", "2a", 0, 0, 0], ["Cd", "2c", 0, 0.5, 0.25], ["Cr", "8i", 0.2515, 0, 0.3745], ["O", "8i", 0.2075, 0, 0.6119], ["O", "8i", 0.2823, 0, 0.1268]], "relaxed_in": "r²SCAN+U (U = 1 eV on Cr)", "before_relaxation": {"source": "a calculated one from the Alexandria database", "space_group": "F-43m", "cell": {"a": 8.624}, "sites": [["Cu", "4a", 0, 0, 0], ["Cd", "4c", 0.25, 0.25, 0.25], ["Cr", "16e", 0.6252, 0.6252, 0.6252], ["O", "16e", 0.3934, 0.3934, 0.3934], ["O", "16e", 0.8621, 0.8621, 0.8621]]}}, "values": {"formation_energy_eV_per_atom": -2.006, "energy_above_hull_meV_per_atom": 22, "band_gap_eV": 0.5, "gap_is_direct": false, "least_direct_gap_eV": 0.57, "density_g_per_cm3": 5.62, "volume_Å3_per_atom": 10.81, "magnetic_order": "antiferromagnetic", "kind_of_order_is_decided_in_this_method": true, "net_moment_μB_per_formula_unit": 0.0, "dimensions_of_bonding": 3, "is_polar": false, "nearest_neighbours_Å": {"Cr–O": 1.96, "Cu–O": 2.01, "Cd–O": 2.11}, "neighbours": {"Cu": "4 O at 2.01 Å [CuO₄ tetrahedron, angles 106 to 118°]", "Cd": "4 O at 2.11 Å [CdO₄ tetrahedron, angles 107 to 115°]", "Cr": "6 O at 1.96 to 2.04 Å [CrO₆ octahedron, angles 79 to 99°]", "O1": "3 Cr (1 at 1.96 and 2 at 1.98 Å) and 1 Cd at 2.11 Å", "O2": "1 Cu at 2.01 Å and 3 Cr (2 at 2.01 and 1 at 2.04 Å)"}, "shortest_distances_of_other_pairs_Å": {"Cr–Cr": 2.95, "Cd–Cr": 3.43, "Cu–Cr": 3.43, "Cu–Cd": 3.66}, "lowest_mixture_of_other_formulas": [{"formula": "CdCr2O4", "space_group": "Fd-3m", "share_of_atoms": 0.5, "formation_energy_eV_per_atom": -2.118, "structure_is_from": "the Materials Project"}, {"formula": "Cr2O3", "space_group": "R-3c", "share_of_atoms": 0.357, "formation_energy_eV_per_atom": -2.375, "structure_is_from": "the Materials Project"}, {"formula": "CuO", "space_group": "C2/c", "share_of_atoms": 0.143, "formation_energy_eV_per_atom": -0.845, "structure_is_from": "the Materials Project"}], "energy_above_that_mixture_meV_per_atom": 22}, "notes_on_the_results": {"notes": ["The crystal's relaxation began in space group F-43m with 14 atoms in the primitive cell, and didn't keep that symmetry.", "Through its 4 O, Cu shares corners with 12 Cr. Through its 4 O, Cd shares corners with 12 Cr. Through its 6 O, Cr shares edges with 6 Cr, and corners with 3 Cu and 3 Cd.", "Occupations of the d shells' natural orbitals, out of 1 for each spin, with U = 1 eV on Cr: Cr, majority 0.98, 0.97 × 2, 0.32, 0.31 and minority 0.24 × 2, 0.09 × 2, 0.08.", "The crystal has moments on Cu, which has no U, and in our tests on such compounds the gap in r²SCAN+U was typically a third of HSE06's."]}, "run_times": {"relaxation_and_ground_state": ["The learned potential PET-OMat, first guess at the structure, which DFT may not use (14 atoms): 9 s on 4 vCPUs (AMD EPYC).", "r²SCAN+U single point, 11 runs (spin-polarised): from 17 s (14 atoms, 128 k-points, light settings) to 4.0 min (28 atoms, 64 k-points, light settings) on 4 vCPUs (Intel Xeon), summing to 14 min.", "r²SCAN+U search for the lowest filling of the orbitals (14 atoms, 16 k-points, spin-polarised, light settings): 14 s on 4 vCPUs (Intel Xeon).", "r²SCAN+U relaxation (14 atoms, 6×6×6 k-mesh, spin-polarised, 5 steps): 50 s on 16 vCPUs (Intel Xeon).", "r²SCAN+U single point, 14 runs: from 10 s (14 atoms, 5×5×5 k-mesh, light settings) to 61 s (14 atoms, 5×5×5 k-mesh, spin-polarised, light settings) on 4 vCPUs (Intel Xeon), summing to 8.5 min.", "r²SCAN+U single point, 8 runs (spin-polarised): from 21 s (28 atoms, 64 k-points, light settings) to 3.0 min (28 atoms, 216 k-points) on 16 vCPUs (Intel Xeon), summing to 7.3 min.", "r²SCAN+U relaxation, 5 runs (spin-polarised): from 13 s (14 atoms, 5×5×5 k-mesh, 6 steps) to 54 s (28 atoms, 64 k-points, 8 steps) on 16 vCPUs (Intel Xeon), summing to 2.8 min.", "r²SCAN+U single point with band energies, 3 runs (28 atoms, 216 k-points, spin-polarised): from 27 s (bands at 10 k-points) to 91 s (bands at 67 k-points) on 16 vCPUs (Intel Xeon), summing to 2.8 min.", "Together these used 5.2 vCPU-hours."]}}